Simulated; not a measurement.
{"formula": "SrCoGe2O6", "space_group": "C2/c", "property": "electronic permittivity and Born charges", "method": {"name": "HSE06 perturbation theory, with the ions held, on the structure from r²SCAN+U (U = 2.3 eV on Co), in its magnetic order", "program": "dft", "known_error": "In our tests of HSE06 on 15 magnetic insulators, beside four in which it gave no value or didn't finish, the electronic permittivity was typically 6% from the measured one, and no crystal's mean error was much over 10%, except in two compounds of Eu, whose values were 20 and 51% too high."}, "notes": ["The indices and the reflectance, at normal incidence, hold well below the gap and above the vibrations, and the polarisability is by Clausius and Mossotti's relation. A single permittivity is a mean over directions, and the single index and the reflectance follow from the mean electronic permittivity. The principal indices are listed lowest first, and the birefringence is their spread.", "Tensors have x along a and y in the plane of a and b, and a Born tensor is that of the atom at its site's listed position, with a row for each direction of the field. An element's sites are numbered in the structure's order.", "The structure's stability wasn't tested in HSE06.", "The remaining notes are on the crystal's structure and ground state.", "In our tests on oxides, the gap in r²SCAN with a U missed measured ones by 0.5 eV on average, and was about as often too wide as too narrow.", "r²SCAN+U can choose the wrong magnetic order, or give one to a crystal that really has none."], "structure": {"cell": {"a": 10.264, "b": 9.273, "c": 5.501, "beta": 105.53}, "sites": [["Sr", "4e", 0, 0.1947, 0.25], ["Co", "4e", 0, 0.5917, 0.25], ["Ge", "8f", 0.2188, 0.0961, 0.789], ["O", "8f", 0.1071, 0.4161, 0.1325], ["O", "8f", 0.1452, 0.0201, 0.0206], ["O", "8f", 0.1444, 0.2597, 0.6896]], "relaxed_in": "r²SCAN+U (U = 2.3 eV on Co)", "starting_structure": "a calculated one from the Materials Cloud three-dimensional crystals database, as copied in the data set Massive Atomic Diversity"}, "values": {"electronic_permittivity": 3.34, "refractive_index": 1.83, "principal_refractive_indices": [1.807, 1.827, 1.845], "birefringence": 0.038, "reflectance_below_the_gap": 0.086, "electronic_polarisability_Å3_per_formula_unit": 13.2, "electronic_permittivity_tensor": [[3.34, 0, 0.07], [0, 3.34, 0], [0.07, 0, 3.33]], "born_charges_e": [{"site": "Sr", "mean": 2.53, "tensor": [[2.46, 0, 0.09], [0, 2.5, 0], [0.08, 0, 2.61]]}, {"site": "Co", "mean": 2.34, "tensor": [[2.51, 0, 0.15], [0, 2.38, 0], [0.1, 0, 2.14]]}, {"site": "Ge", "mean": 3.34, "tensor": [[3.15, -0.29, -0.01], [0.18, 3.29, -0.04], [0.03, 0.06, 3.58]]}, {"site": "O1", "mean": -1.88, "tensor": [[-2.24, 0.18, -0.22], [0.07, -1.68, -0.14], [-0.24, -0.04, -1.73]]}, {"site": "O2", "mean": -2.02, "tensor": [[-1.63, -0.21, 0.3], [-0.17, -1.92, 0.62], [0.28, 0.7, -2.5]]}, {"site": "O3", "mean": -1.87, "tensor": [[-1.76, 0.54, -0.19], [0.48, -2.13, 0.09], [-0.16, -0.03, -1.73]]}]}, "ground_state": {"method": "r²SCAN+U", "program": "dft", "energy_above_hull_meV_per_atom": 0, "magnetic_order": "antiferromagnetic"}, "run_times": {"this_property": ["HSE06 single point (40 atoms, 12 k-points, spin-polarised): 15 min on 16 vCPUs (Intel Xeon).", "HSE06 DFPT permittivity and Born charges with their ground state (40 atoms, 12 k-points, spin-polarised): 50 min on 32 vCPUs (AMD EPYC).", "Together these used 31 vCPU-hours."]}}